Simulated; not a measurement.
{"formula": "NaCrGeS3", "space_group": "P2_1/m", "property": "altermagnetism and spin splitting", "method": {"name": "r²SCAN+rVV10", "program": "dft", "known_error": "Its classing of a given order agreed with a second analysis for all 137 antiferromagnets in our tests, so it is as sure as the calculated order and structure."}, "notes": ["In the calculated order, spins are opposed in all of the Cr–Cr pairs at 3.42 Å and in none at 3.57 Å. The real crystal's pattern can be another.", "The remaining notes are on the crystal's structure and ground state.", "Without a U, the gap in r²SCAN+rVV10 of a compound with moments on an open d shell can be several times too narrow.", "r²SCAN+rVV10 can choose the wrong magnetic order, or give one to a crystal that really has none."], "values": {"is_altermagnet": false, "largest_spin_moment_within_a_sphere_μB": 2.72}, "structure": {"cell": {"a": 6.608, "b": 3.572, "c": 10.35, "beta": 103.25}, "sites": [["Na", "2e", 0.0533, 0.25, 0.1657], ["Cr", "2e", 0.5505, 0.25, 0.1447], ["Ge", "2e", 0.3651, 0.25, 0.5599], ["S", "2e", 0.2753, 0.25, 0.9462], ["S", "2e", 0.6197, 0.25, 0.7611], ["S", "2e", 0.8108, 0.25, 0.3557]], "relaxed_in": "r²SCAN+rVV10", "starting_structure": "a calculated one from the Open Quantum Materials Database"}, "ground_state": {"method": "r²SCAN+rVV10", "program": "dft", "energy_above_hull_meV_per_atom": 12, "magnetic_order": "antiferromagnetic"}, "notes_on_the_results": {"notes": ["It isn't an altermagnet, since a translation takes one spin's atoms to the other's, which makes the two spins' bands the same at every k-point. None of the orders that were searched is one."]}}